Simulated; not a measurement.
{"formula": "CsBa2UO5", "space_group": "Immm", "property": "orbital make-up of the electronic states", "method": {"name": "r²SCAN+U (U = 1 eV on uranium), with Löwdin's projections of the states", "program": "dft", "known_error": "We haven't tested it with a U on an f shell, and without a U another choice of orbitals often changes a share by 10 to 60% of itself, and typically moves a centre by 0.1 eV, or by 0.3 for an early metal's d and 0.7 for a metal's p."}, "notes": ["The DFT code projects the states on free atoms' orbitals, made orthogonal by Löwdin's method, and our own script averages over energy, so counts and shares are approximate.", "A shell's centre is the mean energy of the middle 80% of its filled states, over all its element's atoms, and its marks are the means around their 10% and 90% points. Its count includes its share of the bonds, so a formally empty shell has one too.", "What a shell has below the lowest energy that is counted, as in the 2s bands of N, O and F, is left out, so its count can be short.", "Energies are from the valence-band top, and states are counted down to −12 eV, or −17 for Cs 5p and Ba 5p. A shell may have gaps between its marks, so its centre is a mean and needn't be a level. Weight in a distant band can pull a mark far out, and the centre too.", "The U lowers the filled states of the shell that it acts on and raises the empty ones, so these figures depend on its size.", "In reality the 5f states of U are much changed by spin–orbit coupling and by correlation, which are left out, so their figures are only a rough guide.", "The shares of the highest filled and the lowest empty state are means over any states that are degenerate with them. Those within 0.3 eV can differ, since a flatter band nearby can outweigh that state.", "The rest of the states lies in shells that aren't named, such as most elements' outer s, or in no orbital, as between the atoms. Most metals' empty p shells aren't projected on, so their neighbours' counts and shares take in part of that weight.", "The empty d shell of Ba is projected on for the shares, and not for the counts.", "The empty d shell of Cs isn't projected on, so the other atoms' shares take in part of that weight.", "The d shells of Ba and U are wide enough to take in part of the neighbours' states, so their weight in the filled states can be too high.", "These states are calculated without spin–orbit coupling, which would split Ba 5p and Cs 5p.", "The remaining notes are on the crystal's structure and ground state.", "The ground state's moments on uranium are the spins alone, without the orbital moments that spin–orbit coupling brings. The real moments on uranium, and their order, may be quite different, or they may vanish.", "In our tests on UO₂, CeO₂ and CeF₃, the gap in r²SCAN+U was about 1 to 3 eV too narrow (against the measured gaps in Chen and Kaltsoyannis, J. Phys. Chem. C 126, 11426, 2022; Lukens et al., Chemical Science, 2023; and Itoh et al., Journal of Luminescence, 2009).", "With spin–orbit coupling a gap in r²SCAN+U is usually too narrow, so it needn't be nearer the real one than the gap without.", "r²SCAN+U can choose the wrong magnetic order, or give one to a crystal that really has none."], "caution": "The crystal's structure or ground state is in some doubt; see the notes after the results.", "structure": {"cell": {"a": 4.435, "b": 6.722, "c": 12.256}, "sites": [["Cs", "2a", 0, 0, 0], ["Ba", "4j", 0.5, 0, 0.2735], ["U", "2c", 0.5, 0.5, 0], ["O", "2d", 0.5, 0, 0.5], ["O", "8l", 0, 0.2115, 0.3689]], "relaxed_in": "r²SCAN+U (U = 1 eV on uranium)", "starting_structure": "a calculated one from the Alexandria database"}, "values": {"filled_shells": {"Cs 5p": {"electrons_per_atom": 5.9, "centre_eV": -8.81, "lower_mark_eV": -9.0, "upper_mark_eV": -8.5}, "Ba 5p": {"electrons_per_atom": 5.9, "centre_eV": -12.07, "lower_mark_eV": -12.3, "upper_mark_eV": -11.3}, "U 6d": {"electrons_per_atom": 1.6, "centre_eV": -3.63, "lower_mark_eV": -5.1, "upper_mark_eV": -2.9}, "U 5f": {"electrons_per_atom": 2.6, "centre_eV": -1.51, "lower_mark_eV": -3.1, "upper_mark_eV": 0.0}, "O 2p": {"electrons_per_atom": 4.9, "centre_eV": -2.63, "lower_mark_eV": -3.8, "upper_mark_eV": -1.6}}, "shares_within_0.3_eV_of_the_valence_band_top_percent": {"U 5f": 98, "O 2p": 1, "the rest": 1}, "shares_within_0.3_eV_of_the_conduction_band_bottom_percent": {"U 5f": 48, "Ba 5d": 37, "O 2p": 4, "U 6d": 1, "the rest": 10}, "shares_of_the_highest_filled_state_percent": {"U 5f": 98, "O 2p": 1, "the rest": 1}, "shares_of_the_lowest_empty_state_percent": {"U 5f": 50, "Ba 5d": 40, "O 2p": 2, "the rest": 8}}, "ground_state": {"method": "r²SCAN+U", "program": "dft", "energy_above_hull_meV_per_atom": 0, "magnetic_order": "antiferromagnetic"}, "notes_on_the_results": {"notes": ["The highest energy at which Cs 5p holds most of the states is −8.48 eV, and the next band begins 3.45 eV above that. The highest energy at which Ba 5p holds most of the states is −11.73 eV, and the next band begins 2.70 eV above that.", "The remaining notes are on the crystal's structure and ground state.", "One compound that might be among its lowest competing phases, Ba₁₇U₁₁O₄₂ (from the Materials Project, space group P-1, with 70 atoms in its primitive cell), went uncalculated, so the energy above the hull may be too low.", "The electrons with a U may settle in several states, and this is the lowest that a search found in this cell."]}, "run_times": {"this_property": ["r²SCAN+U single point with density of states, 2 runs (18 atoms, 4×4×4 k-mesh, 648-point k-mesh for the density of states, spin-polarised): 40 s to 2.0 min each on 16 vCPUs.", "Of these, the runs added for the analysis of the shells (methods run: r²SCAN+U) used 11 vCPU-minutes.", "Of these, the runs added for the analysis of the band edges (methods run: r²SCAN+U) used 31 vCPU-minutes.", "A calculation may also rest on runs that weren't added for it."]}}